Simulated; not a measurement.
{"formula": "Pa3Ru2RhGa3", "space_group": "P-62m", "property": "optical response and colour of a metal", "method": {"name": "r²SCAN", "program": "dft", "known_error": "In our tests on 21 metals, its reflectance near 633 nm missed the measured one by 4 percentage points in the median, but by 19 to 28 in copper, TiN and AuAl₂, and in an earlier test by 38 in VN."}, "notes": ["The spectrum is that of independent particles, without local fields or spin–orbit coupling. The free electrons' damping isn't calculated, but taken as 0.1 eV. The transitions between bands are smeared by 0.1 eV, and their lifetimes, which would smooth peaks and dips, are left out.", "A reflectance is a flat surface's at normal incidence, and the colour is that of its mirror reflection in daylight. They and ε are means over polarisations. The film is free-standing and has that mean ε, and the sunlight is AM1.5G. The sphere is far smaller than the wavelength, and a value for a range is a mean over photon energy. The dip is the lowest clear local minimum from 390 to 750 nm, and its place is only rough.", "Correlation, which makes the electrons of a narrow f band heavier, is left out, so the real plasma energies are probably lower. r²SCAN misplaces the f levels of Pa, so the transitions from or to them are unreliable.", "The lowest plasmon is taken as the first energy at which ε₁ rises through zero with an ε₂ under 2, or under 5 if that zero is sharp. The strongest peak of energy loss can lie far higher. Over 8 eV ε₁ often grazes zero, so the plasmon can be many eV wide, and another zero could have counted. Its energy hasn't been tested against measurement.", "The remaining notes are on the crystal's structure and ground state.", "Few compounds of Pa have been made, so a missing competing phase is likelier than usual.", "DFT can miss strong correlation in the 5f bands of protactinium, so the real states at the Fermi level may be quite different."], "structure": {"cell": {"a": 7.023, "c": 3.939}, "sites": [["Pa", "3f", 0.4186, 0, 0], ["Ru", "2d", "1/3", "2/3", 0.5], ["Rh", "1a", 0, 0, 0], ["Ga", "3g", 0.7596, 0, 0.5]], "relaxed_in": "r²SCAN", "starting_structure": "a calculated one from the Alexandria database"}, "values": {"unscreened_plasma_energy_of_free_electrons_eV": 2.28, "least_unscreened_plasma_energy_over_polarisations_eV": 1.99, "polarisation_of_plasmon_and_onset": "along c", "lowest_plasmon_eV": 15.99, "interband_onset_eV": null, "reflectance_percent": {"450 nm": 52, "550 nm": 51, "633 nm": 53, "650 nm": 54}, "permittivity_at_633_nm": {"ε1": 5.7, "ε2": 24}, "dip_in_reflectance": {"wavelength_nm": 570, "reflectance_percent": 50}, "interband_ε2": {"0.5 eV": 65, "0.75 eV": 48, "1 eV": 40, "1.25 eV": 32, "1.5 eV": 25, "2 eV": 23, "3 eV": 22, "5 eV": 11}, "colour_CIELAB": {"L*": 77, "a*": 0, "b*": -1, "C*": 1}, "sunlight_absorbed_by_an_opaque_piece_percent": 44, "daylight_through_a_10_nm_film_percent": 19, "width_of_hyperbolic_range_eV": 0.0, "absorption_of_a_small_sphere_in_water_um2_per_um3": {"400 to 700 nm": 9.7, "700 to 1350 nm": 4.1}, "mean_interband_ε2_from_800_to_2500_nm": 41}, "ground_state": {"method": "r²SCAN", "program": "dft", "energy_above_hull_meV_per_atom": 0, "magnetic_order": "none"}, "notes_on_the_results": {"notes": ["The free electrons' plasma energy is 2.28 eV (2.0 across c and 2.8 along c). The plasmon is given for light polarised along c, where the crystal conducts best. That polarisation's ε₁ first rises through zero at 0.31 eV, but with an ε₂ of 96 that is too damped to count as a plasmon. The lowest zero that is sharp, or has little loss, is the plasmon at 15.99 eV.", "For light polarised along c, the ε₂ of the transitions between bands is already over 1 at 0.3 eV, the lowest energy that is looked at, so no onset is given. A clear window, in which it stays under 1 just above the plasmon, is looked for only where the plasmon lies under 5 eV.", "At 633 nm, depending on the polarisation, it reflects 52% across c and 55% along c, a contrast of 2 points by the unrounded values.", "The absorption of a small sphere of it in water has no strong, clear peak between 0.5 and 5 eV, but rises to 48 μm² per μm³ by 5 eV. The sphere's plasmon needs ε₁ near −3.5 and a small ε₂.", "From 0.32 eV to 0.65 eV, ε₁ is negative for one polarisation and positive for another, and that is the widest of several such stretches. But to count as hyperbolic it has to be larger in size than ε₂ in both, and no such range is 0.05 eV wide. Within that stretch it comes nearest at 0.40 eV, where ε is −17 + 94i across c and 16 + 83i along c."]}, "run_times": {"this_property": ["r²SCAN single point with independent-particle optics (9 atoms, 396 k-points, 166 bands, k·p interpolation between the k-points): 3.2 min on 4 vCPUs (Intel Xeon)."]}}